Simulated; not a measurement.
{"formula": "CdZnGe2As4", "space_group": "I-4", "property": "band gap under pressure", "method": {"name": "r²SCAN, from cells of slightly less and more volume with the shape and atoms relaxed, at 0 K", "program": "dft", "known_error": "In our tests of r²SCAN on nine mostly stiff crystals without moments, the gap's dE/d ln V was on average 1.0 eV from the measured one and its dE/dP 7 meV per GPa, though a soft crystal's error per GPa can be many times that."}, "caution": "The crystal's structure or ground state is in some doubt; see the notes after the results.", "structure": {"cell": {"a": 5.818, "c": 11.288}, "sites": [["Cd", "2a", 0, 0, 0], ["Zn", "2c", 0, 0.5, 0.25], ["Ge", "2b", 0, 0, 0.5], ["Ge", "2d", 0, 0.5, 0.75], ["As", "8g", 0.2352, 0.2385, 0.6299]], "relaxed_in": "r²SCAN", "starting_structure": "a calculated one from the Open Quantum Materials Database"}, "values": {"gap_slope_with_pressure_meV_per_GPa": 90.2, "gap_slope_with_log_volume_eV": -5.89, "least_direct_gap_slope_with_log_volume_eV": -5.89, "hydrostatic_bulk_modulus_GPa": 65.3}, "ground_state": {"method": "r²SCAN", "program": "dft", "energy_above_hull_meV_per_atom": 10, "band_gap_eV": 0.32, "magnetic_order": "none"}, "notes_on_the_results": {"notes": ["With 1% less and more volume (steps of 0.01 in ln V), and the shape and atoms relaxed, the pressure changes by +0.67 and −0.64 GPa, which is a bulk modulus of 65.3 GPa. Each 1% of volume changes a by 0.33% and c by 0.34%.", "The r²SCAN gap changes by +59 meV when squeezed and by −59 meV when stretched, so dE/d ln V is −5.89 eV and dE/dP is 90.2 meV per GPa.", "The gap stays direct, so the least direct gap has nearly the same slope.", "The remaining notes are on the crystal's structure and ground state.", "In r²SCAN, a gap as narrow as this crystal's is often half the real one, or less."]}, "run_times": {"this_property": ["r²SCAN relaxation in a fixed cell, 5 runs (8 atoms, 200 k-points): from 7 s (1 step) to 19 s (3 steps) on 16 vCPUs, summing to 63 s.", "r²SCAN single point with band energies, 3 runs (8 atoms, 128 k-points, bands at 44 k-points): 16 to 28 s each on 4 vCPUs (AMD EPYC), summing to 60 s.", "Together these used 21 vCPU-minutes."]}}